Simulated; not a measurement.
{"formula": "CsTmS2", "space_group": "R-3m", "property": "Seebeck coefficient against doping and temperature", "of": {"carriers": "electrons"}, "method": {"name": "Boltzmann equation at a constant relaxation time, on r²SCAN's bands with spin–orbit coupling and without rVV10", "program": "VASP 6.6.1 and BoltzTraP2 26.3.1", "known_error": "In our only tests with gaps over 1 eV in r²SCAN, on three oxides and TiCoSb, whose gaps reach 2.2 eV, it fell short of all 14 measured coefficients, typically by a third."}, "notes": ["The bands are VASP's, with its own PAW files, since our DFT code can't give spin–orbit coupling with the PAW files that we made to hold 4f in the core. So their gap without the coupling can differ from the ground state's.", "BoltzTraP2 interpolated the bands from 212 k-points that symmetry leaves distinct, and misses further points near the edges by about 1 meV.", "Each mass is that of one parabolic band with as many electrons and the same conductivity or Seebeck coefficient.", "The values without an axis are for grains of all orientations side by side.", "While one sign of carrier conducts, the coefficient depends on how the relaxation time changes with energy, and not on its length. The second set of values has scattering in proportion to the density of states, which in doped crystals missed measurements by more, nearly always falling short, and sometimes had the wrong sign.", "The highest power factor is sought among the dopings of 10¹⁷ to 10²¹ per cm³ that give the coefficient the carriers' own sign, and leave the Fermi level within 0.5 eV of the gap.", "Doping only moves the Fermi level in the static crystal's bands, which is crude at 10²¹ per cm³. Phonon drag and polarons are left out, and whether the crystal can be so doped or so heated isn't calculated.", "The remaining notes are on the crystal's structure and ground state.", "Tm is calculated as trivalent, with its 4f electrons held in the core, so their moment and levels are left out. Its PAW file is pslibrary's, regenerated with an added f projector that was set by agreement with VASP.", "Tm's empty 4f level may really lie below the conduction band, and narrow the gap.", "The gap in r²SCAN+rVV10 is usually too narrow, unless a real 4f level lies inside it."], "structure": {"cell": {"a": 3.995, "c": 23.999}, "sites": [["Cs", "3a", 0, 0, 0], ["Tm", "3b", 0, 0, 0.5], ["S", "6c", 0, 0, 0.2269]], "relaxed_in": "r²SCAN+rVV10", "starting_structure": "a calculated one from the Materials Project"}, "values": {"net_doping_per_cm3": [1e+18, 1e+19, 1e+20, 1e+21], "seebeck_coefficient_microvolt_per_K": {"300 K": [-509, -313, -135, -35], "600 K": [-599, -402, -211, -69], "900 K": [-653, -455, -261, -98]}, "seebeck_coefficient_with_scattering_by_density_of_states_microvolt_per_K": {"300 K": [-459, -265, -100, -20], "600 K": [-551, -354, -168, -42], "900 K": [-603, -405, -214, -63]}, "seebeck_coefficient_by_axis_microvolt_per_K": {"a": {"300 K": [-509, -313, -135, -35], "600 K": [-600, -402, -212, -69], "900 K": [-654, -456, -262, -101]}, "c": {"300 K": [-508, -312, -134, -35], "600 K": [-598, -400, -210, -66], "900 K": [-650, -452, -258, -92]}}, "conductivity_over_relaxation_time_1e18_per_ohm_m_s": {"300 K": [0.061, 0.61, 6.0, 56], "600 K": [0.06, 0.6, 5.9, 55], "900 K": [0.058, 0.58, 5.8, 54]}, "conductivity_over_relaxation_time_by_axis_1e18_per_ohm_m_s": {"a": {"300 K": [0.066, 0.66, 6.6, 61], "600 K": [0.065, 0.65, 6.4, 60], "900 K": [0.063, 0.63, 6.3, 60]}, "c": {"300 K": [0.051, 0.51, 5.0, 45], "600 K": [0.049, 0.49, 4.9, 45], "900 K": [0.048, 0.48, 4.7, 44]}}, "fermi_level_above_the_conduction_band_bottom_eV": {"300 K": [-0.09, -0.02, 0.06, 0.31], "600 K": [-0.23, -0.11, 0.03, 0.3], "900 K": [-0.4, -0.21, -0.02, 0.29]}, "conductivity_mass_in_electron_masses": {"300 K": [0.46, 0.46, 0.47, 0.51], "600 K": [0.47, 0.47, 0.48, 0.51], "900 K": [0.48, 0.48, 0.49, 0.52]}, "seebeck_mass_in_electron_masses": {"300 K": [1.1, 1.1, 1.1, 1.2], "600 K": [1.1, 1.1, 1.1, 1.2], "900 K": [1.1, 1.1, 1.1, 1.2]}, "highest_power_factor_over_relaxation_time_1e10_W_per_m_K2_s": {"300 K": 11, "600 K": 30, "900 K": 55}, "doping_at_that_power_factor_per_cm3": {"300 K": 1e+20, "600 K": 3e+20, "900 K": 6e+20}, "seebeck_coefficient_at_that_power_factor_microvolt_per_K": {"300 K": -132, "600 K": -134, "900 K": -132}, "gap_of_these_bands_eV": 2.41}, "ground_state": {"method": "r²SCAN+rVV10", "program": "our DFT code", "energy_above_hull_meV_per_atom": 0, "magnetic_order_without_4f_moments": "none"}, "notes_on_the_results": {"notes": ["The bands have a gap of 2.41 eV, against a gap of 2.47 eV without spin–orbit coupling. The 4f electrons of Tm are held in the core. That leaves out their moments, which would scatter the carriers, and their levels, which may lie in the gap and trap them.", "Within 0.3 eV of their bottom, the conduction bands have minima at the zone-boundary point k = (0, 0.5, 1) (3 valleys). Here k is in the reciprocal axes of the conventional cell. Valleys with a barrier of under 15 meV between them count as one."]}, "run_times": {"this_property": ["VASP, r²SCAN single point, 2 runs (4 atoms): 17 s (49 k-points, light settings) and 47 s (242 k-points) on 4 vCPUs (AMD EPYC).", "VASP, r²SCAN single point with band energies (4 atoms, 100 k-points, bands at 74 k-points): 96 s on 4 vCPUs (AMD EPYC).", "VASP, r²SCAN+SOC single point with band energies, 3 runs (4 atoms, 100 k-points): from 7.1 min (bands at 89 k-points) to 11 min (bands at 115 k-points) on 4 vCPUs (AMD EPYC), summing to 28 min.", "BoltzTraP2, band interpolation and Boltzmann transport (4 atoms, 5 bands, 212 irreducible k-points): 5 s on 4 vCPUs (Intel Xeon).", "BoltzTraP2, band interpolation and search for valleys (4 atoms, 5 bands, 212 irreducible k-points): 3 s on 4 vCPUs (Intel Xeon).", "Together these used 2.1 vCPU-hours."]}}